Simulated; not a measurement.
{"formula": "CaTiIr2Al", "space_group": "I-4m2", "property": "Mössbauer parameters", "of": {"nucleus": "193Ir"}, "method": {"name": "r²SCAN", "program": "dft", "known_error": "These runs use's own PAW data, which differ from the ground state's."}, "notes": ["Spin–orbit coupling is left out, which can move the gradients at and beside Ir. In our tests it moved some heavy elements' by next to nothing, and Bi's in Bi₂Se₃ by over half."], "values": {"sites": {"Ir": {"isomer_shift_mm_per_s": 2.3, "quadrupole_splitting_mm_per_s": -3.71, "Vzz_1e21_V_per_m2": -22.3, "asymmetry": 0.71, "Vzz_axis": "along c (towards a neighbouring Ir)"}}}, "structure": {"cell": {"a": 4.097, "c": 11.091}, "sites": [["Ca", "2a", 0, 0, 0], ["Ti", "2c", 0, 0.5, 0.25], ["Ir", "4e", 0, 0, 0.3841], ["Al", "2d", 0, 0.5, 0.75]], "relaxed_in": "r²SCAN", "starting_structure": "a calculated one from the Alexandria database"}, "ground_state": {"method": "r²SCAN", "program": "dft", "energy_above_hull_meV_per_atom": 25, "magnetic_order": "none"}, "notes_on_the_results": {"notes": ["The parameters are for atoms at rest. Velocities are for the γ ray of 73 keV. The splitting has the sign of eQVzz, for the ground level's tabulated quadrupole moment Q of +751 mb (Stone, IAEA, INDC(NDS)-0833, 2021).", "By Löwdin's projections in the DFT code, Ir's d orbitals hold 8.17 electrons, and dxy + dx²−y² − (dxz + dyz)/2 − dz² is +0.17, with z along the axis of Vzz. These counts move charge from anions to cations, so they compare only between sites with like neighbours, and to about 0.03 electron. A positive imbalance makes Vzz more positive, but uneven p orbitals, which aren't counted, often outweigh it.", "The isomer shift is against Ir metal, from the density at the nucleus by a straight line that is fitted to the measured shifts of 7 sites. So few sites make the known error itself unsure, and five of them are complex ions, which we calculated in salts of our own choice."]}, "run_times": {"this_property": ["r²SCAN single point with electric field gradients (5 atoms, 4,000 k-points): 75 s on 4 vCPUs (Intel Xeon).", "r²SCAN single point with electric field gradients on a coarser k-mesh as a check (5 atoms, 2,048 k-points): 18 s on 4 vCPUs (Intel Xeon).", "r²SCAN single point (5 atoms, 864 k-points): 11 s on 4 vCPUs (AMD EPYC).", "Together these used 6.9 vCPU-minutes."]}}